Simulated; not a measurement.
{"series": "Permittivity and gap: rock-salt MgO with 4 Be for Mg in 16 formula units, with its cations in a quasi-random order, as a (111) film under biaxial strain", "what_changes": "the strain", "about": "These values are gathered from the members' own records, and the series may have further members that aren't given here. A pair of members is compared in the methods that have both. The methods disagree on it if two put it in opposite orders, each by more than any stated margin, and it's otherwise too close to tell if one is within that margin. Signs are counted likewise. A percentage is null where the mean size is within the margin. Agreement between methods doesn't show that they're right.", "quantities": [{"quantity": "1000 over the static permittivity normal to the film", "methods_and_checks": ["DFT in VASP at 0 K, in small ordered cells, from structures that the learned potential PET-MAD proposed. Each functional has its own relaxations. Of the checks against measurements that bear on such cells, r²SCAN+rVV10 passed 2 and missed 2, as the members' records say. It missed the check of changes with doping and alloying. A doped cell is one arrangement in one shape of cell, either of which can decide the sign of a change. Measured films of about Mg₁₃Be₃O₁₆ have a permittivity of 18 (Lee and others), nearly twice MgO's, which this method misses: r²SCAN+rVV10 gives about 9.6, against MgO's 9.5."], "members": [{"member": "−2%", "note": "As the cell repeats, its added Be atoms form endless rows of sites under 4 Å apart. By formal charges, its ions' shifts give a polarisation in µC/cm² of 37.3 in r²SCAN+rVV10, 35.9 in PBEsol and 35.1 in the LDA. Its own record lists a doubt.", "r²SCAN+rVV10": 100.8, "PBEsol": 93.4, "LDA": 96.5}, {"member": "−1%", "note": "As the cell repeats, its added Be atoms form endless rows of sites under 4 Å apart. By formal charges, its ions' shifts give a polarisation in µC/cm² of 50.4 in r²SCAN+rVV10, 48.9 in PBEsol and 47.8 in the LDA. Its own record lists a doubt.", "r²SCAN+rVV10": 112.5, "PBEsol": 106.2, "LDA": 110.4}, {"member": "0%", "note": "As the cell repeats, its added Be atoms form endless rows of sites under 4 Å apart. By formal charges, its ions' shifts give a polarisation in µC/cm² of 51.8 in r²SCAN+rVV10, 50.6 in PBEsol and 49.7 in the LDA. Its own record lists a doubt.", "r²SCAN+rVV10": 110.4, "PBEsol": 104.4, "LDA": 109.5}, {"member": "+1%", "note": "As the cell repeats, its added Be atoms form endless rows of sites under 4 Å apart. By formal charges, its ions' shifts give a polarisation in µC/cm² of 53 in r²SCAN+rVV10, 52 in PBEsol and 51.3 in the LDA. Its own record lists a doubt.", "r²SCAN+rVV10": 107.4, "PBEsol": 101.6, "LDA": 107.4}, {"member": "+2%", "note": "As the cell repeats, its added Be atoms form endless rows of sites under 4 Å apart. By formal charges, its ions' shifts give a polarisation in µC/cm² of 54.1 in r²SCAN+rVV10, 53.3 in PBEsol and 52.8 in the LDA. Its own record lists a doubt.", "r²SCAN+rVV10": 103.9, "PBEsol": 98.1, "LDA": 104.4}], "agreement": {"margin": 0.8, "all methods": {"on_each_member's_sign": {"agree": 5, "disagree": 0}, "on_each_pair's_order": {"agree": 10, "disagree": 0}}, "PBEsol against r²SCAN+rVV10": {"on_each_member's_sign": {"agree": 5, "disagree": 0}, "on_each_pair's_order": {"agree": 10, "disagree": 0}, "mean_difference": -6.26, "mean_absolute_difference_as_percent_of_the_mean_size": 5.9, "mean_absolute_difference_in_changes_between_members_as_percent_of_their_mean_size": 12.4}, "LDA against r²SCAN+rVV10": {"on_each_member's_sign": {"agree": 5, "disagree": 0}, "on_each_pair's_order": {"agree": 10, "disagree": 0}, "mean_difference": -1.36, "mean_absolute_difference_as_percent_of_the_mean_size": 1.5, "mean_absolute_difference_in_changes_between_members_as_percent_of_their_mean_size": 39.1}}}, {"quantity": "1000 over the mean static permittivity", "methods_and_checks": ["DFT in VASP at 0 K, in small ordered cells, from structures that the learned potential PET-MAD proposed. Each functional has its own relaxations. Of the checks against measurements that bear on such cells, r²SCAN+rVV10 passed 2 and missed 2, as the members' records say. It missed the check of changes with doping and alloying. A doped cell is one arrangement in one shape of cell, either of which can decide the sign of a change. Measured films of about Mg₁₃Be₃O₁₆ have a permittivity of 18 (Lee and others), nearly twice MgO's, which this method misses: r²SCAN+rVV10 gives about 9.6, against MgO's 9.5."], "members": [{"member": "−2%", "note": "As the cell repeats, its added Be atoms form endless rows of sites under 4 Å apart. By formal charges, its ions' shifts give a polarisation in µC/cm² of 37.3 in r²SCAN+rVV10, 35.9 in PBEsol and 35.1 in the LDA. Its own record lists a doubt.", "r²SCAN+rVV10": 105.7, "PBEsol": 98.2, "LDA": 101.6}, {"member": "−1%", "note": "As the cell repeats, its added Be atoms form endless rows of sites under 4 Å apart. By formal charges, its ions' shifts give a polarisation in µC/cm² of 50.4 in r²SCAN+rVV10, 48.9 in PBEsol and 47.8 in the LDA. Its own record lists a doubt.", "r²SCAN+rVV10": 105.8, "PBEsol": 99.0, "LDA": 102.5}, {"member": "0%", "note": "As the cell repeats, its added Be atoms form endless rows of sites under 4 Å apart. By formal charges, its ions' shifts give a polarisation in µC/cm² of 51.8 in r²SCAN+rVV10, 50.6 in PBEsol and 49.7 in the LDA. Its own record lists a doubt.", "r²SCAN+rVV10": 104.1, "PBEsol": 97.8, "LDA": 102.0}, {"member": "+1%", "note": "As the cell repeats, its added Be atoms form endless rows of sites under 4 Å apart. By formal charges, its ions' shifts give a polarisation in µC/cm² of 53 in r²SCAN+rVV10, 52 in PBEsol and 51.3 in the LDA. Its own record lists a doubt.", "r²SCAN+rVV10": 101.7, "PBEsol": 95.7, "LDA": 100.5}, {"member": "+2%", "note": "As the cell repeats, its added Be atoms form endless rows of sites under 4 Å apart. By formal charges, its ions' shifts give a polarisation in µC/cm² of 54.1 in r²SCAN+rVV10, 53.3 in PBEsol and 52.8 in the LDA. Its own record lists a doubt.", "r²SCAN+rVV10": 98.5, "PBEsol": 92.7, "LDA": 98.1}], "agreement": {"margin": 0.8, "all methods": {"on_each_member's_sign": {"agree": 5, "disagree": 0}, "on_each_pair's_order": {"agree": 7, "disagree": 0, "too_close_to_tell": 3}}, "PBEsol against r²SCAN+rVV10": {"on_each_member's_sign": {"agree": 5, "disagree": 0}, "on_each_pair's_order": {"agree": 8, "disagree": 0, "too_close_to_tell": 2}, "mean_difference": -6.48, "mean_absolute_difference_as_percent_of_the_mean_size": 6.3, "mean_absolute_difference_in_changes_between_members_as_percent_of_their_mean_size": 22.6}, "LDA against r²SCAN+rVV10": {"on_each_member's_sign": {"agree": 5, "disagree": 0}, "on_each_pair's_order": {"agree": 7, "disagree": 0, "too_close_to_tell": 3}, "mean_difference": -2.22, "mean_absolute_difference_as_percent_of_the_mean_size": 2.2, "mean_absolute_difference_in_changes_between_members_as_percent_of_their_mean_size": 51.1}}}, {"quantity": "the permittivity between fields of ±1 MV/cm normal to the film", "methods_and_checks": ["DFT in VASP at 0 K, in small ordered cells, from structures that the learned potential PET-MAD proposed. Each functional has its own relaxations. For such cells it has no check against measurements. A doped cell is one arrangement in one shape of cell, either of which can decide the sign of a change."], "members": [{"member": "−2%", "note": "As the cell repeats, its added Be atoms form endless rows of sites under 4 Å apart. Its own record lists a doubt.", "r²SCAN+rVV10": 9.92, "PBEsol": 10.7, "LDA": 10.4}, {"member": "−1%", "note": "As the cell repeats, its added Be atoms form endless rows of sites under 4 Å apart. Its own record lists a doubt.", "r²SCAN+rVV10": 8.89, "PBEsol": 9.42, "LDA": 9.05}, {"member": "0%", "note": "As the cell repeats, its added Be atoms form endless rows of sites under 4 Å apart. Its own record lists a doubt.", "r²SCAN+rVV10": 9.06, "PBEsol": 9.58, "LDA": 9.14}, {"member": "+1%", "note": "As the cell repeats, its added Be atoms form endless rows of sites under 4 Å apart. Its own record lists a doubt.", "r²SCAN+rVV10": 9.31, "PBEsol": 9.84, "LDA": 9.32}, {"member": "+2%", "note": "As the cell repeats, its added Be atoms form endless rows of sites under 4 Å apart. Its own record lists a doubt.", "r²SCAN+rVV10": 9.63, "PBEsol": 10.2, "LDA": 9.58}], "agreement": {"margin": 0.3, "all methods": {"on_each_member's_sign": {"agree": 5, "disagree": 0}, "on_each_pair's_order": {"agree": 5, "disagree": 0, "too_close_to_tell": 5}}, "PBEsol against r²SCAN+rVV10": {"on_each_member's_sign": {"agree": 5, "disagree": 0}, "on_each_pair's_order": {"agree": 7, "disagree": 0, "too_close_to_tell": 3}, "mean_difference": 0.586, "mean_absolute_difference_as_percent_of_the_mean_size": 6.3, "mean_absolute_difference_in_changes_between_members_as_percent_of_their_mean_size": 21.3}, "LDA against r²SCAN+rVV10": {"on_each_member's_sign": {"agree": 5, "disagree": 0}, "on_each_pair's_order": {"agree": 5, "disagree": 0, "too_close_to_tell": 5}, "mean_difference": 0.136, "mean_absolute_difference_as_percent_of_the_mean_size": 1.7, "mean_absolute_difference_in_changes_between_members_as_percent_of_their_mean_size": 46.0}}}, {"quantity": "the gap, in eV", "methods_and_checks": ["DFT in VASP at 0 K, in small ordered cells, from structures that the learned potential PET-MAD proposed. Each functional has its own relaxations, but for the hybrids and any G₀W₀, which are on the r²SCAN+rVV10 structures. Of the checks against measurements that bear on such cells, HSE06 passed 1 and missed none, as the members' records say. A doped cell is one arrangement in one shape of cell, either of which can decide the sign of a change."], "members": [{"member": "−2%", "note": "As the cell repeats, its added Be atoms form endless rows of sites under 4 Å apart. Its own record lists a doubt.", "r²SCAN+rVV10": 5.56, "PBEsol": 4.56, "LDA": 4.94, "HSE06": 6.54, "dielectric-dependent hybrid": 7.97}, {"member": "−1%", "note": "As the cell repeats, its added Be atoms form endless rows of sites under 4 Å apart. Its own record lists a doubt.", "r²SCAN+rVV10": 5.61, "PBEsol": 4.59, "LDA": 4.94, "HSE06": 6.58, "dielectric-dependent hybrid": 8.01}, {"member": "0%", "note": "As the cell repeats, its added Be atoms form endless rows of sites under 4 Å apart. Its own record lists a doubt.", "r²SCAN+rVV10": 5.51, "PBEsol": 4.5, "LDA": 4.85, "HSE06": 6.49, "dielectric-dependent hybrid": 7.9}, {"member": "+1%", "note": "As the cell repeats, its added Be atoms form endless rows of sites under 4 Å apart. Its own record lists a doubt.", "r²SCAN+rVV10": 5.39, "PBEsol": 4.39, "LDA": 4.73, "HSE06": 6.36, "dielectric-dependent hybrid": 7.77}, {"member": "+2%", "note": "As the cell repeats, its added Be atoms form endless rows of sites under 4 Å apart. Its own record lists a doubt.", "r²SCAN+rVV10": 5.21, "PBEsol": 4.22, "LDA": 4.56, "HSE06": 6.18, "dielectric-dependent hybrid": 7.57}], "agreement": {"margin": 0.02, "all methods": {"on_each_member's_sign": {"agree": 5, "disagree": 0}, "on_each_pair's_order": {"agree": 9, "disagree": 0, "too_close_to_tell": 1}}, "PBEsol against r²SCAN+rVV10": {"on_each_member's_sign": {"agree": 5, "disagree": 0}, "on_each_pair's_order": {"agree": 10, "disagree": 0}, "mean_difference": -1.0, "mean_absolute_difference_as_percent_of_the_mean_size": 18.4, "mean_absolute_difference_in_changes_between_members_as_percent_of_their_mean_size": 7.2}, "LDA against r²SCAN+rVV10": {"on_each_member's_sign": {"agree": 5, "disagree": 0}, "on_each_pair's_order": {"agree": 9, "disagree": 0, "too_close_to_tell": 1}, "mean_difference": -0.652, "mean_absolute_difference_as_percent_of_the_mean_size": 12.0, "mean_absolute_difference_in_changes_between_members_as_percent_of_their_mean_size": 11.3}, "HSE06 against r²SCAN+rVV10": {"on_each_member's_sign": {"agree": 5, "disagree": 0}, "on_each_pair's_order": {"agree": 10, "disagree": 0}, "mean_difference": 0.974, "mean_absolute_difference_as_percent_of_the_mean_size": 17.9, "mean_absolute_difference_in_changes_between_members_as_percent_of_their_mean_size": 3.1}, "dielectric-dependent hybrid against r²SCAN+rVV10": {"on_each_member's_sign": {"agree": 5, "disagree": 0}, "on_each_pair's_order": {"agree": 10, "disagree": 0}, "mean_difference": 2.39, "mean_absolute_difference_as_percent_of_the_mean_size": 43.8, "mean_absolute_difference_in_changes_between_members_as_percent_of_their_mean_size": 12.4}}}]}